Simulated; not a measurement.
{"formula": "MoSe2", "space_group": "P-6m2", "property": "dielectric response", "method": {"name": "r²SCAN perturbation theory for the field, and r²SCAN+rVV10 finite displacements for the vibrations, at 0 K", "program": "dft"}, "notes": ["In our tests on crystals that have gaps under 1.5 eV and no Pb or Bi, the electronic permittivity was up to 40% off.", "The indices and the reflectance, at normal incidence, hold well below the gap and above the vibrations, and the polarisability is by Clausius and Mossotti's relation. A single permittivity is a mean over directions, and the single index and the reflectance follow from the mean electronic permittivity. The principal indices are listed lowest first, and the birefringence is their spread.", "Tensors have x along a and y in the plane of a and b, and a Born tensor is that of the atom at its site's listed position, with a row for each direction of the field. An element's sites are numbered in the structure's order.", "The listed frequencies are harmonic, at Γ and transverse, with each degenerate set given once. Stability away from Γ wasn't calculated."], "caution": "Some of these results are doubtful; see the notes after them.", "values": {"static_permittivity": 12.6, "electronic_permittivity": 12.3, "ionic_permittivity": 0.29, "refractive_index": 3.5, "principal_refractive_indices": [2.409, 3.939, 3.939], "birefringence": 1.53, "reflectance_below_the_gap": 0.309, "electronic_polarisability_Å3_per_formula_unit": 12.0, "static_permittivity_tensor": [[15.9, 0, 0], [0, 15.9, 0], [0, 0, 5.84]], "electronic_permittivity_tensor": [[15.5, 0, 0], [0, 15.5, 0], [0, 0, 5.8]], "born_charges_e": [{"site": "Mo1", "mean": -1.3, "tensor": [[-1.62, 0, 0], [0, -1.62, 0], [0, 0, -0.66]]}, {"site": "Mo2", "mean": -1.28, "tensor": [[-1.61, 0, 0], [0, -1.61, 0], [0, 0, -0.62]]}, {"site": "Se1", "mean": 0.64, "tensor": [[0.81, 0, 0], [0, 0.81, 0], [0, 0, 0.32]]}, {"site": "Se2", "mean": 0.64, "tensor": [[0.81, 0, 0], [0, 0.81, 0], [0, 0, 0.3]]}, {"site": "Se3", "mean": 0.65, "tensor": [[0.81, 0, 0], [0, 0.81, 0], [0, 0, 0.33]]}], "infrared_active_frequencies_cm-1": [169, 245, 287, 287, 353, 355], "permittivity_that_each_adds": [0.0, 0.0, 0.05, 0.22, 0.01, 0.0], "other_optical_frequencies_cm-1": [4, 22, 33, 38, 168, 169, 244, 247, 287, 355], "highest_polar_longitudinal_frequency_cm-1": 355}, "measured": ["Measured on MoSe2 (2H, P63/mmc): electronic permittivity 17.1 (in the basal plane, infrared reflectivity).", "Measured on MoSe2 (bilayer, P63/mmc): highest zone-centre phonon 354 cm⁻¹ (few layers, 2 layers, 4 K, near-resonant Raman).", "Measured on MoSe2 (monolayer, P63/mmc): highest zone-centre phonon 355.1 cm⁻¹ (monolayer, 4 K, near-resonant Raman).", "Measured on MoSe2 (P63/mmc): refractive index 4.22.", "Measured on MoSe2 (2H, P63/mmc): refractive index 4.8 (at 630 nm, Kramers-Kronig reflectivity).", "Measured on MoSe2 (2H, P63/mmc): refractive index 3.26 (at 400 nm, Kramers-Kronig reflectivity).", "Measured on MoSe2 (layered, uniaxial, P63/mmc): size of the birefringence 1.44 (at 1550 nm, optically negative, spectroscopic ellipsometry).", "Measured on MoSe2 (2H, P63/mmc): static permittivity 17.8 (in the basal plane, infrared reflectivity)."], "structure": {"cell": {"a": 3.304, "c": 20.25}, "sites": [["Mo", "1a", 0, 0, 0], ["Mo", "2h", "1/3", "2/3", 0.3233], ["Se", "2g", 0, 0, 0.2414], ["Se", "2g", 0, 0, 0.4051], ["Se", "2h", "1/3", "2/3", 0.0819]], "relaxed_in": "r²SCAN+rVV10", "starting_structure": "a calculated one from the Alexandria database"}, "ground_state": {"method": "r²SCAN+rVV10", "program": "dft", "energy_above_hull_meV_per_atom": 8, "magnetic_order": "none"}, "notes_on_the_results": {"notes": ["Of the 0.29 that the ions add to the mean permittivity, 0.22 comes from the vibration at 287 cm⁻¹ (kinetic energy 62% Mo and 38% Se) and 0.05 from that at 287 cm⁻¹ (62% Mo and 38% Se). The polar vibrations' mean frequency, weighted by what each adds and taken over inverse squares, is 289 cm⁻¹.", "The lowest optical vibration's kinetic energy is 62% Se and 38% Mo, and the highest one's 62% Mo and 38% Se.", "The lowest frequency is too near zero to tell whether the crystal would distort, since for such a vibration a real one under 20 cm⁻¹ can't be told from an imaginary one.", "In this method a strain lowers the structure's energy, so it is mechanically unstable, and these values are for it undistorted.", "The remaining notes are on the crystal's structure and ground state.", "The crystal lies 8 meV per atom above another structure of this formula, one from the Materials Project in space group R3m.", "At its size, the gap in r²SCAN+rVV10 is typically 20 to 40% too narrow, by our tests, and can be under half the real one."], "on_the_method": {"known_error": "In our tests against measurements, in r²SCAN, electronic permittivities over 5, in transition metals' compounds, were typically 16% too high (12 crystals), and static ones under 20 in those compounds were 13% off (10, mostly measured at room temperature)."}}, "run_times": {"this_property": ["r²SCAN+rVV10 finite-difference Γ-point phonons with their ground state (9 atoms, 128 k-points): 63 s on 16 vCPUs (AMD EPYC).", "r²SCAN DFPT permittivity and Born charges with their ground state (9 atoms, 128 k-points, further k-points of its own for the field's response): 21 s on 16 vCPUs (AMD EPYC).", "Together these used 22 vCPU-minutes."]}}